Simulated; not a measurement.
{"formula": "YCoCuSi2", "space_group": "I-4m2", "property": "relaxed structure and formation energy", "method": {"name": "r²SCAN", "program": "dft", "known_error": "On magnetic metals in our tests, it missed measured formation enthalpies by 0.08 eV per atom and volumes by 2% on average. Its competing phases and elements may have used any of our builds. Put on one zero, their energies agreed within 0.13 meV per atom in nine of ten, but about one magnetic run in fifty ended in another state."}, "notes": ["A learned potential took the relaxation's first steps, and DFT finished it. No distortion of lower symmetry was looked for, except any that an order of spins or orbitals brings, so the crystal may be unstable against one.", "The hull is built from a list of measured and predicted phases of these elements, in the same method. Most of those were relaxed by a learned potential and then loosely by DFT, which in a few left the potential's cell as it was.", "In our tests the cohesive energies of 22 transition metals missed by 0.4 eV per atom on average, and a compound carries its elements' errors in proportion.", "The states at the Fermi level are averaged over about 0.1 eV.", "The formation energy is relative to hcp Y (ferromagnetic in r²SCAN, unlike the real metal; the moments lower that metal by about 40 meV per Y atom), ferromagnetic fcc Co (lower in r²SCAN than its usual form), fcc Cu and diamond Si.", "Our list of phases has no other structure of this formula, so none was compared.", "r²SCAN puts the magnetic metals Cr, Fe and Co too low in energy beside many of their compounds, so one that has been made can seem unstable, most of all where that element is among its competing phases. In our tests, the formation energies of CoSb, Co₂P, Zr₂Co, HfCo₂, FeGe, FeSi and Cr₃Si lay about 0.1 to 0.2 eV per atom above measured ones, but those of Pt's alloys with Cr or Fe (CrPt₃, FePt, FePt₃ and Fe₃Pt) lay about as far below.", "r²SCAN can give a metal moments that are too large, or that the real one lacks, and can choose the wrong order."], "structure": {"cell": {"a": 3.926, "c": 9.879}, "sites": [["Y", "2a", 0, 0, 0], ["Co", "2c", 0, 0.5, 0.25], ["Cu", "2d", 0, 0.5, 0.75], ["Si", "4e", 0, 0, 0.3787]], "relaxed_in": "r²SCAN", "before_relaxation": {"source": "a calculated one from the Alexandria database", "space_group": "I-4m2", "cell": {"a": 3.973, "c": 9.712}, "sites": [["Y", "2a", 0, 0, 0], ["Co", "2c", 0, 0.5, 0.25], ["Cu", "2d", 0, 0.5, 0.75], ["Si", "4e", 0, 0, 0.3758]]}}, "values": {"formation_energy_eV_per_atom": -0.653, "energy_above_hull_meV_per_atom": 44, "cohesive_energy_eV_per_atom": 5.07, "band_gap_eV": 0.0, "states_at_fermi_level_per_eV_per_atom": 0.32, "unenhanced_sommerfeld_coefficient_mJ_per_K2_per_mol_of_atoms": 0.74, "density_g_per_cm3": 5.83, "volume_Å3_per_atom": 15.23, "magnetic_order": "ferromagnetic", "kind_of_order_is_decided_in_this_method": true, "net_moment_μB_per_formula_unit": 1.46, "dimensions_of_bonding": 3, "is_polar": false, "nearest_neighbours_Å": {"Co–Si": 2.34, "Cu–Si": 2.34, "Y–Si": 3.02}, "neighbours": {"Y": "8 Si at 3.02 Å, 4 Co at 3.15 Å and 4 Cu at 3.15 Å", "Co": "4 Si at 2.34 Å, 4 Cu at 2.78 Å and 4 Y at 3.15 Å", "Cu": "4 Si at 2.34 Å, 4 Co at 2.78 Å and 4 Y at 3.15 Å", "Si": "2 Co at 2.34 Å, 2 Cu at 2.34 Å, 1 Si at 2.40 Å and 4 Y at 3.02 Å"}, "shortest_distances_of_other_pairs_Å": {"Y–Y": 3.93, "Co–Co": 3.93, "Cu–Cu": 3.93}, "lowest_mixture_of_other_formulas": [{"formula": "YCo2Si2", "space_group": "I4/mmm", "share_of_atoms": 0.5, "formation_energy_eV_per_atom": -0.76, "structure_is_from": "the Materials Project"}, {"formula": "YCu2Si2", "space_group": "I4/mmm", "share_of_atoms": 0.5, "formation_energy_eV_per_atom": -0.632, "structure_is_from": "the Materials Project"}], "energy_above_that_mixture_meV_per_atom": 44}, "run_times": {"relaxation_and_ground_state": ["The learned potential PET-OMat, first guess at the structure, which DFT may not use (5 atoms): 10 s on 4 vCPUs (AMD EPYC).", "r²SCAN single point, 8 runs: from 7 s (5 atoms, 128 k-points, spin-polarised) to 34 s (5 atoms, 2,304 k-points, spin-polarised) on 4 vCPUs, summing to 2.4 min.", "r²SCAN single point, 5 runs (spin-polarised): from 17 s (10 atoms, 288 k-points, light settings) to 59 s (20 atoms, 576 k-points) on 16 vCPUs, summing to 3.1 min.", "r²SCAN relaxation (5 atoms, 512 k-points, spin-polarised, 5 steps): 19 s on 4 vCPUs (AMD EPYC).", "r²SCAN relaxation, 4 runs (spin-polarised): from 15 s (10 atoms, 240 k-points, 5 steps) to 46 s (10 atoms, 675 k-points, 4 steps) on 16 vCPUs, summing to 1.9 min.", "r²SCAN single point with band energies (5 atoms, 2,304 k-points, bands at 284 k-points, spin-polarised): 35 s on 16 vCPUs (Intel Xeon).", "Together these used 1.7 vCPU-hours."]}}